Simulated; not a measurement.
{"formula": "LuRhIn", "space_group": "Pnma", "property": "orbital make-up of the electronic states", "method": {"name": "r²SCAN, with Löwdin's projections of the states", "program": "our DFT code", "known_error": "In our tests on 61 crystals, our DFT code and VASP agreed within 0.05 eV on a centre and 1 point on a share nine times in ten, but another choice of orbitals often changes a share by 10 to 60% of itself, and typically moves a centre by 0.1 eV, or by 0.3 for an early metal's d and 0.7 for a metal's p."}, "notes": ["Our DFT code projects the states on free atoms' orbitals, made orthogonal by Löwdin's method, and our own script averages over energy, so counts and shares are approximate.", "A shell's centre is the mean energy of the middle 80% of its filled states, over all its element's atoms, and its marks are the means around their 10% and 90% points. Its count includes its share of the bonds, so a formally empty shell has one too.", "Energies are from the Fermi level, and states are counted down to −12 eV, or −17 for Lu 5d, In 5s and In 5p. A shell may have gaps between its marks, so its centre is a mean and needn't be a level. Weight in a distant band can pull a mark far out, and the centre too.", "Densities of states are of both spins, and are converged to about 5%, except beside narrow peaks and in dips. Those at the Fermi level are averaged over about 0.1 eV, so beside a steep edge they take in its tail.", "The rest of the states lies in shells that aren't named, such as most elements' outer s, or in no orbital, as between the atoms. Most metals' empty p shells aren't projected on, so their neighbours' counts and shares take in part of that weight.", "The d shell of Lu is wide enough to take in part of the neighbours' states, so its weight in the filled states and at the Fermi level can be too high.", "r²SCAN puts Lu's filled 4f levels too high, so their centre is too shallow.", "These states are calculated without spin–orbit coupling, which would split In 5p and Lu 4f."], "structure": {"cell": {"a": 6.869, "b": 4.21, "c": 8.409}, "sites": [["Lu", "4c", 0.0372, 0.25, 0.1748], ["Rh", "4c", 0.2438, 0.25, 0.87], ["In", "4c", 0.1428, 0.25, 0.5599]], "relaxed_in": "r²SCAN", "starting_structure": "a measured one from the Crystallography Open Database"}, "values": {"filled_shells": {"Lu 5d": {"electrons_per_atom": 2.0, "centre_eV": -2.56, "lower_mark_eV": -5.9, "upper_mark_eV": -0.5}, "Lu 4f": {"electrons_per_atom": 14.0, "centre_eV": -5.01, "lower_mark_eV": -5.1, "upper_mark_eV": -5.0}, "Rh 4d": {"electrons_per_atom": 8.5, "centre_eV": -2.37, "lower_mark_eV": -3.6, "upper_mark_eV": -1.3}, "In 5s": {"electrons_per_atom": 1.1, "centre_eV": -6.29, "lower_mark_eV": -8.3, "upper_mark_eV": -2.2}, "In 5p": {"electrons_per_atom": 2.2, "centre_eV": -3.02, "lower_mark_eV": -6.1, "upper_mark_eV": -0.5}}, "states_at_the_fermi_level_per_eV_per_atom": 0.44, "mean_states_per_eV_per_atom_in_ranges_from_the_fermi_level": {"−1.5 to 0 eV": 0.54, "−0.3 to 0 eV": 0.47, "0 to 0.3 eV": 0.43, "0 to 1.5 eV": 0.54}, "shares_at_the_fermi_level_percent": {"Lu 5d": 31, "In 5p": 29, "Rh 4d": 27, "In 5s": 4, "the rest": 9}, "states_at_the_fermi_level_per_eV_per_atom_of_its_element": {"Lu 5d": 0.41, "Lu 4f": 0.003, "Rh 4d": 0.35, "In 5s": 0.046, "In 5p": 0.38}}, "ground_state": {"method": "r²SCAN", "program": "our DFT code", "energy_above_hull_meV_per_atom": 7, "magnetic_order": "none"}, "notes_on_the_results": {"notes": ["Within 1.5 eV of the Fermi level the density of states, per eV and atom and averaged over about 0.1 eV, is highest (0.89) at −1.45 eV. Within 1.5 eV of the Fermi level it is lowest (0.41) at the upper end of that range."]}, "run_times": {"this_property": ["Our DFT code, r²SCAN single point with density of states (12 atoms, 225 k-points, 1,280-point k-mesh for the density of states): 51 s on 16 vCPUs (AMD EPYC)."]}}